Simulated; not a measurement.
{"formula": "C16H18FNO2", "space_group": "C2", "property": "effective masses", "method": {"name": "r²SCAN+rVV10 without spin–orbit coupling or phonons, as the bare bands' conductivity masses, averaged over each edge's carriers at 300 K", "program": "The DFT code and BoltzTraP2 26.3.1"}, "notes": ["A carrier's mass is the harmonic mean over directions.", "The distance to the next band is the least at one k-point, among the states within 0.1 eV of the edge.", "A density-of-states mass gives the effective density of states at 300 K, and can lie under the conductivity mass where a band isn't parabolic.", "Values are capped at 50 mₑ. A heavier mass is only rough, and the interpolation's noise can make it far too light.", "Coordinates of k are in the reciprocal axes of the conventional cell.", "The remaining notes are on the crystal's structure and ground state.", "In a crystal of molecules, the gap in r²SCAN+rVV10 was typically 35 to 45% narrower than by G₀W₀ in our tests."], "caution": "The crystal's structure or ground state is in some doubt; see the notes after the results.", "structure": {"cell": {"a": 20.568, "b": 6.204, "c": 11.17, "beta": 93.62}, "sites": [["C", "4c", 0.0066, 0.0552, 0.2717], ["C", "4c", 0.0048, 0.9047, 0.8195], ["C", "4c", 0.0213, 0.6984, 0.1932], ["C", "4c", 0.045, 1, 0.3741], ["C", "4c", 0.0594, 0.6437, 0.296], ["C", "4c", 0.0722, 0.7948, 0.387], ["C", "4c", 0.1024, 0.5391, 0.5617], ["C", "4c", 0.1183, 0.743, 0.4941], ["C", "4c", 0.1239, 0.3947, 0.927], ["C", "4c", 0.1477, 0.5995, 0.9518], ["C", "4c", 0.1575, 0.2446, 0.8636], ["C", "4c", 0.1887, 0.065, 0.1871], ["C", "4c", 0.2082, 0.6538, 0.912], ["C", "4c", 0.1965, 0.2196, 0.2934], ["C", "4c", 0.2184, 0.3009, 0.8259], ["C", "4c", 0.2446, 0.5046, 0.8506], ["H", "4c", 0.0125, 0.5797, 0.1229], ["H", "4c", 0.0139, 0.216, 0.7377], ["H", "4c", 0.0333, 0.9493, 0.9006], ["H", "4c", 0.0547, 0.1179, 0.4446], ["H", "4c", 0.0525, 0.5458, 0.5892], ["H", "4c", 0.0808, 0.4844, 0.303], ["H", "4c", 0.1083, 0.3972, 0.5056], ["H", "4c", 0.1193, 0.8808, 0.5553], ["H", "4c", 0.1202, 0.7104, 0.0039], ["H", "4c", 0.1372, 0.0855, 0.8465], ["H", "4c", 0.1352, 0.5215, 0.642], ["H", "4c", 0.1624, -0.0792, 0.2126], ["H", "4c", 0.1609, 0.1457, 0.1138], ["H", "4c", 0.1883, 0.6013, 0.3872], ["H", "4c", 0.1981, 0.8745, 0.415], ["H", "4c", 0.2284, 0.8124, 0.9313], ["H", "4c", 0.2209, 0.6928, 0.5199], ["H", "4c", 0.2466, 0.1807, 0.7815], ["O", "4c", 0.2087, 0.1362, 0.3963], ["O", "4c", 0.1929, 0.4173, 0.2733], ["N", "4c", 0.1856, 0.7246, 0.4512], ["F", "4c", 0.0658, 0.3369, 0.9686]], "relaxed_in": "r²SCAN+rVV10", "starting_structure": "a measured one from the Crystallography Open Database"}, "values": {"electron_mass_mₑ": 16, "electron_masses_by_direction_mₑ": {"along b": 12, "at 10° from [10−1]": 15, "at 23° from [101]": 26}, "electron_density_of_states_mass_mₑ": 11, "effective_density_of_conduction_states_at_300_K_per_cm3": 9.2e+20, "conduction_bottom_at": "zone-boundary point k = (0.5, 0.5, 0)", "distance_to_the_next_conduction_band_eV": 0.0, "hole_mass_mₑ": 14, "hole_masses_by_direction_mₑ": {"along b": 5.7, "at 7° from the normal to the ab plane": 29, "at 7° from a": "over 50"}, "hole_density_of_states_mass_mₑ": 8.1, "effective_density_of_valence_states_at_300_K_per_cm3": 5.8e+20, "valence_top_at": "zone-boundary point k = (1, 0, 0)", "distance_to_the_next_valence_band_eV": 0.09}, "ground_state": {"method": "r²SCAN+rVV10", "program": "dft", "energy_above_hull_meV_per_atom": 165, "magnetic_order": "none"}, "notes_on_the_results": {"notes": ["Holes, whose edge lies at the zone-boundary point k = (1, 0, 0): 5.72 mₑ along b, 29.4 at 7° from the normal to the ab plane and 220 at 7° from a, with a harmonic mean of 14.1. Their density-of-states mass, with all bands and valleys, is 8.12 mₑ. At the edge's own wavevector, the next band lies 0.29 eV lower. Among the states within 0.1 eV of the edge, that vertical distance falls to about 0.09 eV.", "The remaining notes are on the crystal's structure and ground state.", "The crystal's relaxation moved far from the starting structure.", "Its volume ends 10% smaller and its cell's c ends 10% shorter than in the measured structure from which it began. The calculation leaves out thermal and zero-point expansion."], "on_the_method": {"known_error": "We have no test on crystals of molecules or on bands as narrow as its electrons' and holes', whose masses depend strongly on the functional, and whose real carriers often hop as small polarons."}}, "run_times": {"this_property": ["r²SCAN+rVV10 single point with band energies, 5 runs (76 atoms, 15 k-points): from 16 s (bands at 8 k-points) to 3.5 min (bands at 320 k-points) on 16 vCPUs, summing to 8.8 min.", "BoltzTraP2, band interpolation and Boltzmann transport (76 atoms, 11 bands, 187 irreducible k-points): 4 s on 4 vCPUs (AMD EPYC).", "Together these used 2.3 vCPU-hours."]}}